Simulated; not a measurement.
{"formula": "PtSnS3", "space_group": "Pnma", "property": "electric field gradients and quadrupole couplings", "method": {"name": "r²SCAN+rVV10", "program": "dft", "known_error": "In our tests on 74 crystals, 83 quadrupole couplings of various elements lay typically 10% from the measured ones, and within 25% four times in five, though small ones can be far off."}, "notes": ["The gradients are for atoms at rest. Vzz is the tensor's principal value of largest size. A coupling is the size of eQVzz/h, for the isotope's tabulated quadrupole moment Q (Stone, IAEA, INDC(NDS)-0833, 2021). A site's number counts its element's sites in the structure's order.", "Spin–orbit coupling is left out, which can move the gradients at and beside Pt and Sn. In our tests it moved some heavy elements' by next to nothing, and Bi's in Bi₂Se₃ by over half."], "caution": "Some of these results are doubtful; see the notes after them.", "values": {"sites": {"Pt": {"Vzz_1e21_V_per_m2": null}, "Sn": {"Vzz_1e21_V_per_m2": -17.4, "asymmetry": 0.71}, "S1": {"Vzz_1e21_V_per_m2": -4.61, "asymmetry": 0.2, "Vzz_axis": "at 63° to its shortest bond (to Pt)", "isotope": "33S", "quadrupole_coupling_size_MHz": 7.74, "highest_NQR_line_MHz": 3.9}, "S2": {"Vzz_1e21_V_per_m2": -12.3, "asymmetry": 0.43, "Vzz_axis": "at 89° to its shortest bond (to Pt)", "isotope": "33S", "quadrupole_coupling_size_MHz": 20.6, "highest_NQR_line_MHz": 10.6}, "S3": {"Vzz_1e21_V_per_m2": 9.11, "asymmetry": 0.1, "Vzz_axis": "towards a neighbouring Pt", "isotope": "33S", "quadrupole_coupling_size_MHz": 15.3, "highest_NQR_line_MHz": 7.66}}}, "structure": {"cell": {"a": 8.565, "b": 3.661, "c": 13.193}, "sites": [["Pt", "4c", 0.1607, 0.25, 0.0513], ["Sn", "4c", -0.0009, 0.25, 0.6698], ["S", "4c", 0.006, 0.25, 0.8993], ["S", "4c", 0.1792, 0.25, 0.4966], ["S", "4c", 0.2936, 0.25, 0.2096]], "relaxed_in": "r²SCAN+rVV10", "starting_structure": "a calculated one from the Open Quantum Materials Database"}, "ground_state": {"method": "r²SCAN+rVV10", "program": "dft", "energy_above_hull_meV_per_atom": 101, "magnetic_order": "none"}, "notes_on_the_results": {"notes": ["In 10²¹ V/m², Vzz comes out as +7.91 (asymmetry 0.53) at Pt. That isn't given as a value, since it's what is left of large parts that cancel, on which our codes have disagreed.", "By Löwdin's projections, S1's p orbital along the axis of Vzz holds 1.53 electrons, and the two across it 1.44 each on average; S2's p orbital along the axis of Vzz holds 1.65 electrons, and the two across it 1.42 each on average; S3's p orbital along the axis of Vzz holds 1.39 electrons, and the two across it 1.56 each on average. These counts move charge from anions to cations, so they compare only between sites with like neighbours, and to about 0.03 electron. In our tests such counts followed large changes of a gradient, but not always those of about 10%.", "At Sn, a coarser mesh of k-points may change the gradient by up to a quarter, or by 0.04 × 10²¹ V/m² where it is small.", "The remaining notes are on the crystal's structure and ground state.", "The ground state's bands, in r²SCAN+rVV10, touch or overlap only slightly, and that functional can close a real gap."]}, "run_times": {"this_property": ["r²SCAN+rVV10 single point with electric field gradients, 2 runs (20 atoms): 18 s (220 k-points) and 24 s (504 k-points) on 16 vCPUs (AMD EPYC).", "r²SCAN+rVV10 single point (20 atoms, 220 k-points): 25 s on 16 vCPUs (AMD EPYC).", "Together these used 18 vCPU-minutes."]}}